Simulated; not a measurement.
{"formula": "HfTi2AlN", "space_group": "Cmcm", "property": "relaxed structure and formation energy", "method": {"name": "r²SCAN", "program": "dft", "known_error": "On compounds other than oxides and halides in our tests, it missed measured formation enthalpies by 0.06 eV per atom and volumes by 1.6% on average. Its competing phases and elements may have used any of our builds. Put on one zero, their energies agreed within 0.13 meV per atom in nine of ten, but about one magnetic run in fifty ended in another state."}, "notes": ["A learned potential took the relaxation's first steps, and DFT finished it. No distortion of lower symmetry was looked for, except any that an order of spins or orbitals brings, so the crystal may be unstable against one.", "The values with spin–orbit coupling rest on a further run, with no atom moved. All the others leave it out.", "The hull is built from a list of measured and predicted phases of these elements, in the same method. Most of those were relaxed by a learned potential and then loosely by DFT, which in a few left the potential's cell as it was.", "In our tests the cohesive energies of 22 transition metals missed by 0.4 eV per atom on average, and a compound carries its elements' errors in proportion.", "The states at the Fermi level are averaged over about 0.1 eV.", "The formation energy is relative to hcp Hf, ω-Ti (lower in r²SCAN than its usual form), fcc Al and N₂ molecules.", "Our list of phases has no other structure of this formula, so none was compared."], "structure": {"cell": {"a": 3.123, "b": 10.782, "c": 8.762}, "sites": [["Hf", "4c", 0, 0.0387, 0.25], ["Ti", "8f", 0, 0.3739, 0.0318], ["Al", "4c", 0, 0.7561, 0.25], ["N", "4a", 0, 0, 0]], "relaxed_in": "r²SCAN", "before_relaxation": {"source": "a calculated one, made by putting other elements into a structure from the Materials Project or the Crystallography Open Database and relaxing it with the learned potential PET-OMat", "space_group": "Cmcm", "cell": {"a": 3.117, "b": 10.846, "c": 8.827}, "sites": [["Hf", "4c", 0, 0.0354, 0.25], ["Ti", "8f", 0, 0.3733, 0.0305], ["Al", "4c", 0, 0.755, 0.25], ["N", "4a", 0, 0, 0]]}}, "values": {"formation_energy_eV_per_atom": -1.076, "energy_above_hull_meV_per_atom": 0, "cohesive_energy_eV_per_atom": 5.9, "band_gap_eV": 0.0, "states_at_fermi_level_per_eV_per_atom": 0.45, "unenhanced_sommerfeld_coefficient_mJ_per_K2_per_mol_of_atoms": 1.07, "density_g_per_cm3": 7.1, "volume_Å3_per_atom": 14.75, "magnetic_order": "none", "formation_energy_with_spin_orbit_eV_per_atom": -1.076, "band_gap_with_spin_orbit_eV": 0.0, "states_at_fermi_level_with_spin_orbit_per_eV_per_atom": 0.46, "dimensions_of_bonding": 3, "is_polar": false, "nearest_neighbours_Å": {"Ti–N": 2.09, "Hf–N": 2.23, "Ti–Al": 2.78}, "neighbours": {"Hf": "2 N at 2.23 Å (158° apart), 3 Al (2 at 2.82 and 1 at 3.05 Å), 8 Ti (4 at 3.04 and 4 at 3.07 Å) and 2 Hf at 3.12 Å", "Ti": "2 N at 2.09 Å (97° apart), 5 Ti (1 at 2.78, 2 at 3.12 and 2 at 3.14 Å), 3 Al (2 at 2.78 and 1 at 2.84 Å) and 4 Hf (2 at 3.04 and 2 at 3.07 Å)", "Al": "6 Ti (4 at 2.78 and 2 at 2.84 Å), 3 Hf (2 at 2.82 and 1 at 3.05 Å) and 2 Al at 3.12 Å", "N": "4 Ti at 2.09 Å and 2 Hf at 2.23 Å [NTi₄Hf₂ octahedron, angles 83 to 97°]"}, "lowest_mixture_of_other_formulas": [{"formula": "Ti3AlN", "space_group": "Cmcm", "share_of_atoms": 0.667, "formation_energy_eV_per_atom": -1.087, "structure_is_by_analogy": true}, {"formula": "Hf3AlN", "space_group": "Cmcm", "share_of_atoms": 0.333, "formation_energy_eV_per_atom": -1.051, "structure_is_from": "the Materials Project"}], "energy_above_that_mixture_meV_per_atom": -1}, "notes_on_the_results": {"notes": ["No lower state came from starting with parallel spins."]}, "run_times": {"relaxation_and_ground_state": ["The learned potential PET-MAD, first guess at the structure, which DFT may not use (10 atoms): 13 s on 4 vCPUs (AMD EPYC).", "r²SCAN single point, 5 runs (10 atoms): from 8 s (240 k-points, light settings) to 27 s (648 k-points) on 4 vCPUs (Intel Xeon), summing to 74 s.", "r²SCAN relaxation (10 atoms, 288 k-points, 6 steps): 16 s on 4 vCPUs (Intel Xeon 6975P-C).", "r²SCAN single point with band energies (10 atoms, 324 k-points, bands at 274 k-points): 39 s on 4 vCPUs (Intel Xeon 6975P-C).", "r²SCAN single point with density of states (10 atoms, 144 k-points, 1,152-point k-mesh for the density of states): 21 s on 4 vCPUs (AMD EPYC).", "r²SCAN+SOC single point with density of states (10 atoms, 144 k-points, 1,152-point k-mesh for the density of states): 26 s on 16 vCPUs (Intel Xeon).", "Together these used 18 vCPU-minutes."]}}